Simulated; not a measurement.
{"formula": "C4H14Cl2NO8Sm", "space_group": "P2_1", "property": "Raman spectrum", "method": {"name": "harmonic modes at Γ, from force constants by displacements in r²SCAN+rVV10, and Born charges and Raman tensors by perturbation theory in r²SCAN, with Placzek's formula for a powder's areas at 532 nm and 300 K, off resonance", "program": "Our DFT code, with our own scripts for the modes, their symmetries and their areas", "known_error": "In our tests on 40 insulators, half of 110 measured Raman lines were met within 1.4%, and nine in ten within 7%; the line of largest area was the one that is measured strongest in 8 of 10 crystals (whose spectra we took from memory), and no efficiency was set against a measured one."}, "notes": ["Strongest means of largest area. Widths aren't calculated, and a narrow line may stand taller.", "Only a few kinds of bond are examined in naming a mode's motion, so it may also stretch others.", "Polar modes are given at their transverse frequencies, with only the Raman area that is scattered within about 15 cm⁻¹ of those. Their longitudinal and oblique waves scatter at other frequencies, and are left out of the lines, the total and the shares.", "Our tests of these vibrations against measurement had no crystal with a partly filled 4f shell in the core.", "Stability away from Γ wasn't calculated.", "The remaining notes are on the crystal's structure and ground state.", "Sm is calculated as trivalent, with its 4f electrons held in the core, so their moment and levels are left out. Its PAW file is pslibrary's, regenerated with an added f projector that was set by agreement with VASP.", "Sm's empty 4f level may really lie below the conduction band, and narrow the gap.", "The gap in r²SCAN+rVV10 is usually too narrow, unless a real 4f level lies inside it."], "caution": "Some of these results are doubtful; see the notes after them.", "values": {"lines_allowed_by_symmetry": 177, "strongest_line_cm-1": 3596, "strongest_line_percent_of_area": 6, "strongest_line_efficiency_1e-9_per_cm_per_sr": 27, "total_efficiency_1e-9_per_cm_per_sr": 460, "lines": [{"frequency_cm-1": 35, "symmetry": "B", "area_percent_of_strongest": null, "kinetic_energy_and_motion": "O 76%; shifts H₂O groups"}, {"frequency_cm-1": 36, "symmetry": "A", "area_percent_of_strongest": null, "kinetic_energy_and_motion": "Cl 52%, O 37%"}, {"frequency_cm-1": 47, "symmetry": "A", "area_percent_of_strongest": null, "kinetic_energy_and_motion": "O 44%, Cl 37%"}, {"frequency_cm-1": 58, "symmetry": "A", "area_percent_of_strongest": 22, "kinetic_energy_and_motion": "O 42%, Sm 23%, Cl 20%"}, {"frequency_cm-1": 59, "symmetry": "B", "area_percent_of_strongest": 13, "kinetic_energy_and_motion": "O 40%, Sm 32%"}, {"frequency_cm-1": 66, "symmetry": "A", "area_percent_of_strongest": 18, "kinetic_energy_and_motion": "Sm 42%, O 35%, Cl 17%"}, {"frequency_cm-1": 70, "symmetry": "B", "area_percent_of_strongest": 2, "kinetic_energy_and_motion": "Cl 62%, O 33%"}, {"frequency_cm-1": 89, "symmetry": "A", "area_percent_of_strongest": 13, "kinetic_energy_and_motion": "Cl 71%, O 22%"}, {"frequency_cm-1": 90, "symmetry": "B", "area_percent_of_strongest": 8, "kinetic_energy_and_motion": "Cl 55%, O 19%"}, {"frequency_cm-1": 93, "symmetry": "B", "area_percent_of_strongest": 6, "kinetic_energy_and_motion": "Cl 43%, O 42%"}, {"frequency_cm-1": 93, "symmetry": "A", "area_percent_of_strongest": 12, "kinetic_energy_and_motion": "O 46%, Cl 41%"}, {"frequency_cm-1": 104, "symmetry": "B", "area_percent_of_strongest": "<1", "kinetic_energy_and_motion": "Cl 67%, O 24%"}, {"frequency_cm-1": 106, "symmetry": "A", "area_percent_of_strongest": 33, "kinetic_energy_and_motion": "Cl 54%, O 20%"}, {"frequency_cm-1": 106, "symmetry": "A", "area_percent_of_strongest": 10, "kinetic_energy_and_motion": "Cl 44%, O 43%"}, {"frequency_cm-1": 113, "symmetry": "A", "area_percent_of_strongest": 8, "kinetic_energy_and_motion": "O 48%, Cl 35%"}, {"frequency_cm-1": 114, "symmetry": "B", "area_percent_of_strongest": 10, "kinetic_energy_and_motion": "O 56%, Cl 33%"}, {"frequency_cm-1": 117, "symmetry": "B", "area_percent_of_strongest": 5, "kinetic_energy_and_motion": "O 62%, Cl 17%"}, {"frequency_cm-1": 124, "symmetry": "B", "area_percent_of_strongest": 2, "kinetic_energy_and_motion": "O 54%, Cl 27%"}, {"frequency_cm-1": 125, "symmetry": "A", "area_percent_of_strongest": 5, "kinetic_energy_and_motion": "O 65%"}, {"frequency_cm-1": 131, "symmetry": "A", "area_percent_of_strongest": 14, "kinetic_energy_and_motion": "O 40%, Cl 28%"}, {"frequency_cm-1": 131, "symmetry": "B", "area_percent_of_strongest": 4, "kinetic_energy_and_motion": "Cl 55%, O 30%"}, {"frequency_cm-1": 135, "symmetry": "B", "area_percent_of_strongest": 9, "kinetic_energy_and_motion": "O 25%, Sm 23%, Cl 20%"}, {"frequency_cm-1": 140, "symmetry": "A", "area_percent_of_strongest": 6, "kinetic_energy_and_motion": "O 54%, C 24%"}, {"frequency_cm-1": 147, "symmetry": "B", "area_percent_of_strongest": 1, "kinetic_energy_and_motion": "O 51%, Sm 31%"}, {"frequency_cm-1": 149, "symmetry": "A", "area_percent_of_strongest": 3, "kinetic_energy_and_motion": "O 42%, Sm 23%, Cl 22%"}, {"frequency_cm-1": 153, "symmetry": "A", "area_percent_of_strongest": 11, "kinetic_energy_and_motion": "O 48%, Cl 30%"}, {"frequency_cm-1": 155, "symmetry": "A", "area_percent_of_strongest": 12, "kinetic_energy_and_motion": "O 63%, Cl 15%"}, {"frequency_cm-1": 155, "symmetry": "B", "area_percent_of_strongest": 3, "kinetic_energy_and_motion": "O 59%"}, {"frequency_cm-1": 159, "symmetry": "B", "area_percent_of_strongest": 2, "kinetic_energy_and_motion": "Cl 32%, O 28%, Sm 23%"}, {"frequency_cm-1": 163, "symmetry": "B", "area_percent_of_strongest": 6, "kinetic_energy_and_motion": "O 53%, Cl 21%"}, {"frequency_cm-1": 163, "symmetry": "A", "area_percent_of_strongest": 17, "kinetic_energy_and_motion": "O 51%, Cl 16%"}, {"frequency_cm-1": 171, "symmetry": "A", "area_percent_of_strongest": 2, "kinetic_energy_and_motion": "Sm 42%, O 41%"}, {"frequency_cm-1": 173, "symmetry": "B", "area_percent_of_strongest": 3, "kinetic_energy_and_motion": "O 77%"}, {"frequency_cm-1": 187, "symmetry": "A", "area_percent_of_strongest": 11, "kinetic_energy_and_motion": "O 57%"}, {"frequency_cm-1": 194, "symmetry": "B", "area_percent_of_strongest": 5, "kinetic_energy_and_motion": "O 49%, C 17%"}, {"frequency_cm-1": 200, "symmetry": "A", "area_percent_of_strongest": 1, "kinetic_energy_and_motion": "O 52%"}, {"frequency_cm-1": 207, "symmetry": "B", "area_percent_of_strongest": 10, "kinetic_energy_and_motion": "O 68%"}, {"frequency_cm-1": 213, "symmetry": "A", "area_percent_of_strongest": 16, "kinetic_energy_and_motion": "O 59%, N 16%; bends C₄H₆O₄N groups"}, {"frequency_cm-1": 222, "symmetry": "B", "area_percent_of_strongest": 8, "kinetic_energy_and_motion": "O 58%, N 17%"}, {"frequency_cm-1": 227, "symmetry": "B", "area_percent_of_strongest": "<1", "kinetic_energy_and_motion": "O 42%, N 18%, H 15%"}, {"frequency_cm-1": 230, "symmetry": "A", "area_percent_of_strongest": 7, "kinetic_energy_and_motion": "O 80%"}, {"frequency_cm-1": 230, "symmetry": "B", "area_percent_of_strongest": 5, "kinetic_energy_and_motion": "O 56%"}, {"frequency_cm-1": 232, "symmetry": "A", "area_percent_of_strongest": 10, "kinetic_energy_and_motion": "O 53%, N 17%"}, {"frequency_cm-1": 239, "symmetry": "B", "area_percent_of_strongest": 1, "kinetic_energy_and_motion": "O 79%"}, {"frequency_cm-1": 239, "symmetry": "A", "area_percent_of_strongest": 3, "kinetic_energy_and_motion": "O 74%; shifts H₂O groups"}, {"frequency_cm-1": 242, "symmetry": "A", "area_percent_of_strongest": 10, "kinetic_energy_and_motion": "O 65%; bends C₄H₆O₄N groups"}, {"frequency_cm-1": 246, "symmetry": "B", "area_percent_of_strongest": 3, "kinetic_energy_and_motion": "O 77%"}, {"frequency_cm-1": 263, "symmetry": "B", "area_percent_of_strongest": 2, "kinetic_energy_and_motion": "O 77%; shifts H₂O groups"}, {"frequency_cm-1": 264, "symmetry": "A", "area_percent_of_strongest": 6, "kinetic_energy_and_motion": "O 76%; shifts H₂O groups"}, {"frequency_cm-1": 285, "symmetry": "A", "area_percent_of_strongest": 3, "kinetic_energy_and_motion": "O 64%, H 23%; shifts H₂O groups"}, {"frequency_cm-1": 286, "symmetry": "B", "area_percent_of_strongest": "<1", "kinetic_energy_and_motion": "O 63%, H 20%; shifts H₂O groups"}, {"frequency_cm-1": 298, "symmetry": "A", "area_percent_of_strongest": 7, "kinetic_energy_and_motion": "O 46%, H 20%, C 17%; bends C₄H₆O₄N groups"}, {"frequency_cm-1": 298, "symmetry": "B", "area_percent_of_strongest": 2, "kinetic_energy_and_motion": "O 49%, H 25%"}, {"frequency_cm-1": 310, "symmetry": "B", "area_percent_of_strongest": 1, "kinetic_energy_and_motion": "H 48%, O 34%; bends C₄H₆O₄N groups"}, {"frequency_cm-1": 314, "symmetry": "A", "area_percent_of_strongest": 12, "kinetic_energy_and_motion": "O 49%, H 42%"}, {"frequency_cm-1": 323, "symmetry": "A", "area_percent_of_strongest": 11, "kinetic_energy_and_motion": "O 63%, H 28%; shifts H₂O groups"}, {"frequency_cm-1": 328, "symmetry": "B", "area_percent_of_strongest": 1, "kinetic_energy_and_motion": "O 79%; shifts H₂O groups"}, {"frequency_cm-1": 330, "symmetry": "A", "area_percent_of_strongest": 6, "kinetic_energy_and_motion": "O 61%, H 28%; shifts H₂O groups"}, {"frequency_cm-1": 332, "symmetry": "B", "area_percent_of_strongest": 2, "kinetic_energy_and_motion": "O 52%, H 36%"}, {"frequency_cm-1": 352, "symmetry": "B", "area_percent_of_strongest": 1, "kinetic_energy_and_motion": "O 78%; shifts H₂O groups"}, {"frequency_cm-1": 354, "symmetry": "A", "area_percent_of_strongest": 7, "kinetic_energy_and_motion": "O 76%; shifts H₂O groups"}, {"frequency_cm-1": 362, "symmetry": "B", "area_percent_of_strongest": "<1", "kinetic_energy_and_motion": "O 74%; shifts H₂O groups"}, {"frequency_cm-1": 368, "symmetry": "A", "area_percent_of_strongest": 16, "kinetic_energy_and_motion": "O 76%; shifts H₂O groups"}, {"frequency_cm-1": 376, "symmetry": "B", "area_percent_of_strongest": 1, "kinetic_energy_and_motion": "H 36%, O 26%, N 22%; bends C₄H₆O₄N groups"}, {"frequency_cm-1": 377, "symmetry": "A", "area_percent_of_strongest": 3, "kinetic_energy_and_motion": "H 34%, O 33%, N 19%; bends C₄H₆O₄N groups"}, {"frequency_cm-1": 403, "symmetry": "A", "area_percent_of_strongest": 11, "kinetic_energy_and_motion": "O 51%, C 26%; bends C₄H₆O₄N groups"}, {"frequency_cm-1": 408, "symmetry": "B", "area_percent_of_strongest": 2, "kinetic_energy_and_motion": "O 50%, C 30%; bends C₄H₆O₄N groups"}, {"frequency_cm-1": 435, "symmetry": "A", "area_percent_of_strongest": "<1", "kinetic_energy_and_motion": "H 94%; turns H₂O groups"}, {"frequency_cm-1": 437, "symmetry": "B", "area_percent_of_strongest": "<1", "kinetic_energy_and_motion": "H 94%; turns H₂O groups"}, {"frequency_cm-1": 501, "symmetry": "B", "area_percent_of_strongest": "<1", "kinetic_energy_and_motion": "H 69%, O 16%; turns H₂O groups"}, {"frequency_cm-1": 503, "symmetry": "A", "area_percent_of_strongest": 4, "kinetic_energy_and_motion": "H 55%, O 24%, C 18%"}, {"frequency_cm-1": 509, "symmetry": "A", "area_percent_of_strongest": 3, "kinetic_energy_and_motion": "H 64%, O 20%; turns H₂O groups"}, {"frequency_cm-1": 511, "symmetry": "B", "area_percent_of_strongest": 4, "kinetic_energy_and_motion": "H 52%, O 26%, C 18%; bends C₄H₆O₄N groups"}, {"frequency_cm-1": 523, "symmetry": "A", "area_percent_of_strongest": 9, "kinetic_energy_and_motion": "H 41%, O 30%, C 23%"}, {"frequency_cm-1": 534, "symmetry": "B", "area_percent_of_strongest": "<1", "kinetic_energy_and_motion": "O 38%, H 28%, C 25%; bends C₄H₆O₄N groups"}, {"frequency_cm-1": 545, "symmetry": "A", "area_percent_of_strongest": 5, "kinetic_energy_and_motion": "H 74%, O 15%; turns H₂O groups"}, {"frequency_cm-1": 552, "symmetry": "B", "area_percent_of_strongest": "<1", "kinetic_energy_and_motion": "H 89%; turns H₂O groups"}, {"frequency_cm-1": 558, "symmetry": "B", "area_percent_of_strongest": "<1", "kinetic_energy_and_motion": "H 68%, O 17%; turns H₂O groups"}, {"frequency_cm-1": 564, "symmetry": "A", "area_percent_of_strongest": 2, "kinetic_energy_and_motion": "H 75%; turns H₂O groups"}, {"frequency_cm-1": 570, "symmetry": "B", "area_percent_of_strongest": 4, "kinetic_energy_and_motion": "H 79%; turns H₂O groups"}, {"frequency_cm-1": 571, "symmetry": "A", "area_percent_of_strongest": 4, "kinetic_energy_and_motion": "H 66%, O 19%; turns H₂O groups"}, {"frequency_cm-1": 576, "symmetry": "B", "area_percent_of_strongest": 2, "kinetic_energy_and_motion": "H 44%, C 27%, O 22%; bends C₄H₆O₄N groups"}, {"frequency_cm-1": 578, "symmetry": "A", "area_percent_of_strongest": 2, "kinetic_energy_and_motion": "H 55%, C 25%, O 16%; bends C₄H₆O₄N groups"}, {"frequency_cm-1": 595, "symmetry": "A", "area_percent_of_strongest": "<1", "kinetic_energy_and_motion": "H 93%; turns H₂O groups"}, {"frequency_cm-1": 597, "symmetry": "B", "area_percent_of_strongest": 3, "kinetic_energy_and_motion": "H 94%; turns H₂O groups"}, {"frequency_cm-1": 625, "symmetry": "A", "area_percent_of_strongest": 11, "kinetic_energy_and_motion": "H 49%, O 29%, C 22%"}, {"frequency_cm-1": 627, "symmetry": "B", "area_percent_of_strongest": "<1", "kinetic_energy_and_motion": "H 36%, O 36%, C 27%; bends C₄H₆O₄N groups"}, {"frequency_cm-1": 633, "symmetry": "A", "area_percent_of_strongest": 3, "kinetic_energy_and_motion": "H 95%; turns H₂O groups"}, {"frequency_cm-1": 644, "symmetry": "B", "area_percent_of_strongest": "<1", "kinetic_energy_and_motion": "H 94%; turns H₂O groups"}, {"frequency_cm-1": 658, "symmetry": "A", "area_percent_of_strongest": 2, "kinetic_energy_and_motion": "H 67%, O 17%, C 16%; turns H₂O groups"}, {"frequency_cm-1": 660, "symmetry": "B", "area_percent_of_strongest": 3, "kinetic_energy_and_motion": "H 93%; turns H₂O groups"}, {"frequency_cm-1": 662, "symmetry": "A", "area_percent_of_strongest": 2, "kinetic_energy_and_motion": "H 93%; turns H₂O groups"}, {"frequency_cm-1": 672, "symmetry": "B", "area_percent_of_strongest": 3, "kinetic_energy_and_motion": "H 77%; turns H₂O groups"}, {"frequency_cm-1": 674, "symmetry": "A", "area_percent_of_strongest": 2, "kinetic_energy_and_motion": "H 91%; turns H₂O groups"}, {"frequency_cm-1": 678, "symmetry": "B", "area_percent_of_strongest": 2, "kinetic_energy_and_motion": "H 73%; turns H₂O groups"}, {"frequency_cm-1": 685, "symmetry": "A", "area_percent_of_strongest": 6, "kinetic_energy_and_motion": "H 36%, C 35%, O 29%; bends C₄H₆O₄N groups"}, {"frequency_cm-1": 695, "symmetry": "B", "area_percent_of_strongest": 5, "kinetic_energy_and_motion": "H 62%, O 19%, C 19%; turns H₂O groups"}, {"frequency_cm-1": 697, "symmetry": "B", "area_percent_of_strongest": 2, "kinetic_energy_and_motion": "H 94%; turns H₂O groups"}, {"frequency_cm-1": 700, "symmetry": "A", "area_percent_of_strongest": 2, "kinetic_energy_and_motion": "H 95%; turns H₂O groups"}, {"frequency_cm-1": 703, "symmetry": "B", "area_percent_of_strongest": 1, "kinetic_energy_and_motion": "H 62%, C 23%; turns H₂O groups"}, {"frequency_cm-1": 709, "symmetry": "A", "area_percent_of_strongest": 2, "kinetic_energy_and_motion": "H 70%, C 18%; turns H₂O groups"}, {"frequency_cm-1": 820, "symmetry": "A", "area_percent_of_strongest": 3, "kinetic_energy_and_motion": "C 57%, O 23%, H 16%; bends C₄H₆O₄N groups"}, {"frequency_cm-1": 823, "symmetry": "B", "area_percent_of_strongest": 5, "kinetic_energy_and_motion": "C 58%, O 23%, H 16%; bends C₄H₆O₄N groups"}, {"frequency_cm-1": 868, "symmetry": "B", "area_percent_of_strongest": 2, "kinetic_energy_and_motion": "C 41%, O 30%, H 18%"}, {"frequency_cm-1": 870, "symmetry": "A", "area_percent_of_strongest": 29, "kinetic_energy_and_motion": "C 42%, O 30%, H 17%"}, {"frequency_cm-1": 915, "symmetry": "B", "area_percent_of_strongest": "<1", "kinetic_energy_and_motion": "C 46%, H 27%, O 23%; bends C₄H₆O₄N groups"}, {"frequency_cm-1": 916, "symmetry": "A", "area_percent_of_strongest": 3, "kinetic_energy_and_motion": "C 47%, H 27%, O 21%; bends C₄H₆O₄N groups"}, {"frequency_cm-1": 948, "symmetry": "A", "area_percent_of_strongest": 2, "kinetic_energy_and_motion": "C 45%, O 32%, H 19%"}, {"frequency_cm-1": 951, "symmetry": "B", "area_percent_of_strongest": 4, "kinetic_energy_and_motion": "C 45%, O 30%, H 20%"}, {"frequency_cm-1": 1003, "symmetry": "A", "area_percent_of_strongest": 4, "kinetic_energy_and_motion": "H 43%, C 37%; bends C₄H₆O₄N groups"}, {"frequency_cm-1": 1004, "symmetry": "B", "area_percent_of_strongest": "<1", "kinetic_energy_and_motion": "H 42%, C 37%; bends C₄H₆O₄N groups"}, {"frequency_cm-1": 1068, "symmetry": "B", "area_percent_of_strongest": 4, "kinetic_energy_and_motion": "H 54%, C 33%; bends C₄H₆O₄N groups"}, {"frequency_cm-1": 1069, "symmetry": "A", "area_percent_of_strongest": 5, "kinetic_energy_and_motion": "H 54%, C 33%; bends C₄H₆O₄N groups"}, {"frequency_cm-1": 1123, "symmetry": "A", "area_percent_of_strongest": 1, "kinetic_energy_and_motion": "H 52%, C 36%; bends C₄H₆O₄N groups"}, {"frequency_cm-1": 1124, "symmetry": "B", "area_percent_of_strongest": 1, "kinetic_energy_and_motion": "H 51%, C 37%; bends C₄H₆O₄N groups"}, {"frequency_cm-1": 1145, "symmetry": "B", "area_percent_of_strongest": 1, "kinetic_energy_and_motion": "H 79%; bends C₄H₆O₄N groups"}, {"frequency_cm-1": 1147, "symmetry": "A", "area_percent_of_strongest": 3, "kinetic_energy_and_motion": "H 79%; bends C₄H₆O₄N groups"}, {"frequency_cm-1": 1241, "symmetry": "A", "area_percent_of_strongest": 11, "kinetic_energy_and_motion": "H 69%, C 28%; bends C₄H₆O₄N groups"}, {"frequency_cm-1": 1242, "symmetry": "B", "area_percent_of_strongest": 2, "kinetic_energy_and_motion": "H 68%, C 28%; bends C₄H₆O₄N groups"}, {"frequency_cm-1": 1316, "symmetry": "B", "area_percent_of_strongest": 1, "kinetic_energy_and_motion": "H 48%, C 38%; bends C₄H₆O₄N groups"}, {"frequency_cm-1": 1318, "symmetry": "A", "area_percent_of_strongest": 4, "kinetic_energy_and_motion": "H 49%, C 37%; bends C₄H₆O₄N groups"}, {"frequency_cm-1": 1335, "symmetry": "A", "area_percent_of_strongest": 2, "kinetic_energy_and_motion": "H 55%, C 36%; bends C₄H₆O₄N groups"}, {"frequency_cm-1": 1339, "symmetry": "B", "area_percent_of_strongest": 2, "kinetic_energy_and_motion": "H 58%, C 35%; bends C₄H₆O₄N groups"}, {"frequency_cm-1": 1367, "symmetry": "B", "area_percent_of_strongest": 3, "kinetic_energy_and_motion": "H 69%, C 19%; bends C₄H₆O₄N groups"}, {"frequency_cm-1": 1370, "symmetry": "A", "area_percent_of_strongest": 15, "kinetic_energy_and_motion": "H 69%, C 19%; bends C₄H₆O₄N groups"}, {"frequency_cm-1": 1413, "symmetry": "A", "area_percent_of_strongest": 4, "kinetic_energy_and_motion": "H 61%, C 26%; bends C₄H₆O₄N groups"}, {"frequency_cm-1": 1415, "symmetry": "B", "area_percent_of_strongest": 7, "kinetic_energy_and_motion": "H 62%, C 26%; bends C₄H₆O₄N groups"}, {"frequency_cm-1": 1449, "symmetry": "A", "area_percent_of_strongest": 11, "kinetic_energy_and_motion": "C 41%, H 36%, O 21%"}, {"frequency_cm-1": 1450, "symmetry": "B", "area_percent_of_strongest": 7, "kinetic_energy_and_motion": "C 48%, O 26%, H 24%; stretches C–O symmetrically"}, {"frequency_cm-1": 1456, "symmetry": "B", "area_percent_of_strongest": 6, "kinetic_energy_and_motion": "C 45%, H 31%, O 24%; stretches C–O symmetrically"}, {"frequency_cm-1": 1457, "symmetry": "A", "area_percent_of_strongest": 14, "kinetic_energy_and_motion": "C 50%, O 29%, H 21%; stretches C–O symmetrically"}, {"frequency_cm-1": 1487, "symmetry": "A", "area_percent_of_strongest": 14, "kinetic_energy_and_motion": "H 76%; bends C₄H₆O₄N groups"}, {"frequency_cm-1": 1489, "symmetry": "B", "area_percent_of_strongest": 4, "kinetic_energy_and_motion": "H 78%; bends C₄H₆O₄N groups"}, {"frequency_cm-1": 1567, "symmetry": "A", "area_percent_of_strongest": 7, "kinetic_energy_and_motion": "H 59%, C 27%; bends H₂O groups"}, {"frequency_cm-1": 1576, "symmetry": "B", "area_percent_of_strongest": 2, "kinetic_energy_and_motion": "H 87%; bends H₂O groups"}, {"frequency_cm-1": 1580, "symmetry": "A", "area_percent_of_strongest": 8, "kinetic_energy_and_motion": "C 42%, H 40%, O 17%; stretches C–O antisymmetrically"}, {"frequency_cm-1": 1598, "symmetry": "A", "area_percent_of_strongest": 8, "kinetic_energy_and_motion": "H 66%, C 23%"}, {"frequency_cm-1": 1602, "symmetry": "B", "area_percent_of_strongest": 2, "kinetic_energy_and_motion": "C 46%, H 36%, O 18%; stretches C–O antisymmetrically"}, {"frequency_cm-1": 1610, "symmetry": "B", "area_percent_of_strongest": 2, "kinetic_energy_and_motion": "H 77%, C 15%; bends C₄H₆O₄N groups"}, {"frequency_cm-1": 1614, "symmetry": "B", "area_percent_of_strongest": 3, "kinetic_energy_and_motion": "H 79%"}, {"frequency_cm-1": 1615, "symmetry": "A", "area_percent_of_strongest": 3, "kinetic_energy_and_motion": "H 74%, C 17%; bends C₄H₆O₄N groups"}, {"frequency_cm-1": 1619, "symmetry": "A", "area_percent_of_strongest": 3, "kinetic_energy_and_motion": "H 89%; bends H₂O groups"}, {"frequency_cm-1": 1622, "symmetry": "B", "area_percent_of_strongest": 4, "kinetic_energy_and_motion": "H 87%; bends H₂O groups"}, {"frequency_cm-1": 1623, "symmetry": "A", "area_percent_of_strongest": 13, "kinetic_energy_and_motion": "H 87%"}, {"frequency_cm-1": 1632, "symmetry": "B", "area_percent_of_strongest": 3, "kinetic_energy_and_motion": "H 89%; bends H₂O groups"}, {"frequency_cm-1": 1637, "symmetry": "A", "area_percent_of_strongest": 6, "kinetic_energy_and_motion": "H 70%, C 19%; bends H₂O groups"}, {"frequency_cm-1": 1647, "symmetry": "B", "area_percent_of_strongest": 1, "kinetic_energy_and_motion": "H 87%; bends H₂O groups"}, {"frequency_cm-1": 1661, "symmetry": "A", "area_percent_of_strongest": 14, "kinetic_energy_and_motion": "H 86%; bends H₂O groups"}, {"frequency_cm-1": 1671, "symmetry": "B", "area_percent_of_strongest": "<1", "kinetic_energy_and_motion": "C 51%, H 26%, O 22%; stretches C–O antisymmetrically"}, {"frequency_cm-1": 3023, "symmetry": "A", "area_percent_of_strongest": 60, "kinetic_energy_and_motion": "H 94%; stretches C–H"}, {"frequency_cm-1": 3024, "symmetry": "B", "area_percent_of_strongest": "<1", "kinetic_energy_and_motion": "H 94%; stretches C–H"}, {"frequency_cm-1": 3054, "symmetry": "A", "area_percent_of_strongest": 57, "kinetic_energy_and_motion": "H 92%; stretches C–H"}, {"frequency_cm-1": 3054, "symmetry": "B", "area_percent_of_strongest": 11, "kinetic_energy_and_motion": "H 92%; stretches C–H"}, {"frequency_cm-1": 3084, "symmetry": "A", "area_percent_of_strongest": 35, "kinetic_energy_and_motion": "H 91%; stretches C–H antisymmetrically"}, {"frequency_cm-1": 3086, "symmetry": "B", "area_percent_of_strongest": 10, "kinetic_energy_and_motion": "H 91%; stretches C–H antisymmetrically"}, {"frequency_cm-1": 3166, "symmetry": "A", "area_percent_of_strongest": 64, "kinetic_energy_and_motion": "H 94%; stretches N–H"}, {"frequency_cm-1": 3169, "symmetry": "B", "area_percent_of_strongest": 2, "kinetic_energy_and_motion": "H 94%; stretches N–H"}, {"frequency_cm-1": 3254, "symmetry": "A", "area_percent_of_strongest": 75, "kinetic_energy_and_motion": "H 94%; stretches N–H"}, {"frequency_cm-1": 3257, "symmetry": "B", "area_percent_of_strongest": 2, "kinetic_energy_and_motion": "H 94%; stretches N–H"}, {"frequency_cm-1": 3299, "symmetry": "A", "area_percent_of_strongest": 77, "kinetic_energy_and_motion": "H 94%; stretches O–H"}, {"frequency_cm-1": 3307, "symmetry": "B", "area_percent_of_strongest": "<1", "kinetic_energy_and_motion": "H 94%; stretches O–H"}, {"frequency_cm-1": 3354, "symmetry": "A", "area_percent_of_strongest": 43, "kinetic_energy_and_motion": "H 92%; stretches N–H antisymmetrically"}, {"frequency_cm-1": 3356, "symmetry": "B", "area_percent_of_strongest": 9, "kinetic_energy_and_motion": "H 92%; stretches N–H antisymmetrically"}, {"frequency_cm-1": 3400, "symmetry": "A", "area_percent_of_strongest": 12, "kinetic_energy_and_motion": "H 95%; stretches O–H"}, {"frequency_cm-1": 3400, "symmetry": "B", "area_percent_of_strongest": 66, "kinetic_energy_and_motion": "H 95%; stretches O–H"}, {"frequency_cm-1": 3434, "symmetry": "B", "area_percent_of_strongest": 5, "kinetic_energy_and_motion": "H 95%; stretches O–H"}, {"frequency_cm-1": 3438, "symmetry": "A", "area_percent_of_strongest": 73, "kinetic_energy_and_motion": "H 94%; stretches O–H"}, {"frequency_cm-1": 3454, "symmetry": "B", "area_percent_of_strongest": 9, "kinetic_energy_and_motion": "H 94%; stretches O–H"}, {"frequency_cm-1": 3455, "symmetry": "A", "area_percent_of_strongest": 75, "kinetic_energy_and_motion": "H 95%; stretches O–H"}, {"frequency_cm-1": 3482, "symmetry": "B", "area_percent_of_strongest": 14, "kinetic_energy_and_motion": "H 94%; stretches O–H"}, {"frequency_cm-1": 3485, "symmetry": "A", "area_percent_of_strongest": 14, "kinetic_energy_and_motion": "H 93%; stretches O–H"}, {"frequency_cm-1": 3502, "symmetry": "A", "area_percent_of_strongest": 61, "kinetic_energy_and_motion": "H 95%; stretches O–H"}, {"frequency_cm-1": 3512, "symmetry": "B", "area_percent_of_strongest": 16, "kinetic_energy_and_motion": "H 96%; stretches O–H symmetrically"}, {"frequency_cm-1": 3547, "symmetry": "A", "area_percent_of_strongest": 12, "kinetic_energy_and_motion": "H 93%; stretches O–H antisymmetrically"}, {"frequency_cm-1": 3548, "symmetry": "B", "area_percent_of_strongest": 6, "kinetic_energy_and_motion": "H 93%; stretches O–H antisymmetrically"}, {"frequency_cm-1": 3580, "symmetry": "B", "area_percent_of_strongest": 1, "kinetic_energy_and_motion": "H 93%; stretches O–H"}, {"frequency_cm-1": 3596, "symmetry": "A", "area_percent_of_strongest": 100, "kinetic_energy_and_motion": "H 93%; stretches O–H"}], "optical_modes_by_where_symmetry_allows_them": {"Raman and infrared": "89A + 88B"}, "mean_electronic_permittivity": 2.55}, "structure": {"cell": {"a": 9.019, "b": 7.321, "c": 9.201, "beta": 91.35}, "sites": [["N", "2a", 0.156, 0.0162, 0.2838], ["H", "2a", 0.0613, 0.0211, 0.2182], ["H", "2a", 0.1228, 1.0145, 0.3903], ["H", "2a", 0.1569, 0.7349, 0.2577], ["H", "2a", 0.1667, 0.4221, 0.2597], ["H", "2a", 0.1839, 0.7203, 0.6525], ["H", "2a", 0.1706, 0.0345, 0.6852], ["H", "2a", 0.2212, 0.1289, 0.2672], ["H", "2a", 0.2194, 0.4095, 0.0978], ["H", "2a", 0.2066, 0.8813, 0.0184], ["H", "2a", 0.2443, 0.5835, 0.7702], ["H", "2a", 0.2391, 0.3486, 0.4854], ["H", "2a", 0.2331, 0.1751, 0.7984], ["H", "2a", 0.3402, 0.7175, 0.068], ["H", "2a", 0.3837, 0.2609, 0.5584], ["Sm", "2a", 0.4837, 0.8846, 0.717], ["C", "2a", 0.2376, 0.8458, 0.2499], ["C", "2a", 0.2967, 0.8516, 0.0969], ["C", "2a", 0.3575, 0.8114, 0.3666], ["C", "2a", 0.4191, 0.9905, 0.0764], ["O", "2a", 0.254, 0.4043, 0.2001], ["O", "2a", 0.2617, 0.073, 0.7361], ["O", "2a", 0.2747, 0.6768, 0.7004], ["O", "2a", 0.3426, 0.3178, 0.4703], ["O", "2a", 0.3534, 0.9016, 0.4813], ["O", "2a", 0.4483, 0.0998, 0.1791], ["O", "2a", 0.4517, 0.6895, 0.3388], ["O", "2a", 0.4849, 0.9897, 0.9577], ["Cl", "2a", 0.0088, 0.3976, 0.425], ["Cl", "2a", 0.1253, 0.3962, 0.8969]], "relaxed_in": "r²SCAN+rVV10", "starting_structure": "a measured one from the Crystallography Open Database"}, "ground_state": {"method": "r²SCAN+rVV10", "program": "our DFT code", "energy_above_hull_meV_per_atom": 59, "magnetic_order_without_4f_moments": "none"}, "notes_on_the_results": {"notes": ["Its lines under 50 cm⁻¹ aren't counted among the strongest, in the shares or in the efficiencies. They lie close to the laser's own line, and their areas go nearly as the inverse square of an unsure frequency. As calculated, and in percent of the strongest line above 50 cm⁻¹, those areas are 37 at 35, 16 at 36 and 17 at 47 cm⁻¹.", "The line at 3299 cm⁻¹ is 77% as strong as the strongest, so the calculation's error could make them change places.", "In the vibration at 3596 cm⁻¹, with the largest move of an atom taken as 0.1 Å, the first-order changes of length include −0.04 to +0.11 Å for O–H (0.97 to 0.99 Å long).", "For the three strongest lines above 50 cm⁻¹, the sites with at least 15% of the kinetic energy are: H5 (39%) and H11 (32%) in the A line at 3596 cm⁻¹; H8 (72%) in the A line at 3299 cm⁻¹; H2 (87%) in the A line at 3254 cm⁻¹. An element's sites are numbered in the structure's order.", "The remaining notes are on the crystal's structure and ground state.", "Its volume ends 5% smaller than in the measured structure from which it began. The calculation leaves out thermal and zero-point expansion."]}, "run_times": {"this_property": ["Our DFT code, r²SCAN+rVV10 finite-difference Γ-point phonons with their ground state (60 atoms, 16 k-points): 2.0 h on 16 vCPUs (AMD EPYC).", "Our DFT code, r²SCAN DFPT permittivity and Born charges with their ground state (60 atoms, 16 k-points): 6.1 min on 16 vCPUs (Intel Xeon).", "Our DFT code, r²SCAN DFPT Raman tensors and χ⁽²⁾ with their ground state (60 atoms, 12 k-points, 4×4×4 k-mesh for the field's response in a reduced basis): 34 min on 16 vCPUs (AMD EPYC).", "Together these used 42 vCPU-hours."]}}